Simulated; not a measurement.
{"formula": "ZrCuSi2", "space_group": "P4/nmm", "property": "orbital make-up of the electronic states", "method": {"name": "r²SCAN, with Löwdin's projections of the states", "program": "our DFT code", "known_error": "In our tests on 61 crystals, our DFT code and VASP agreed within 0.05 eV on a centre and 1 point on a share nine times in ten, but another choice of orbitals often changes a share by 10 to 60% of itself, and typically moves a centre by 0.1 eV, or by 0.3 for an early metal's d and 0.7 for a metal's p."}, "notes": ["Our DFT code projects the states on free atoms' orbitals, made orthogonal by Löwdin's method, and our own script averages over energy, so counts and shares are approximate.", "A shell's centre is the mean energy of the middle 80% of its filled states, over all its element's atoms, and its marks are the means around their 10% and 90% points. Its count includes its share of the bonds, so a formally empty shell has one too.", "Energies are from the Fermi level, and states are counted down to −12 eV, or −17 for Zr 4d and Si 3p. A shell may have gaps between its marks, so its centre is a mean and needn't be a level. Weight in a distant band can pull a mark far out, and the centre too.", "Densities of states are of both spins, and are converged to about 5%, except beside narrow peaks and in dips. Those at the Fermi level are averaged over about 0.1 eV, so beside a steep edge they take in its tail.", "The rest of the states lies in shells that aren't named, such as most elements' outer s, or in no orbital, as between the atoms. Most metals' empty p shells aren't projected on, so their neighbours' counts and shares take in part of that weight."], "structure": {"origin_choice": 2, "cell": {"a": 3.686, "c": 9.11}, "sites": [["Zr", "2c", 0.25, 0.25, 0.2652], ["Cu", "2a", 0.75, 0.25, 0], ["Si", "2b", 0.75, 0.25, 0.5], ["Si", "2c", 0.25, 0.25, 0.8342]], "relaxed_in": "r²SCAN", "starting_structure": "a calculated one from the Materials Project"}, "values": {"filled_shells": {"Zr 4d": {"electrons_per_atom": 3.3, "centre_eV": -2.24, "lower_mark_eV": -6.7, "upper_mark_eV": -0.4}, "Cu 3d": {"electrons_per_atom": 9.7, "centre_eV": -3.62, "lower_mark_eV": -4.9, "upper_mark_eV": -2.2}, "Si 3p": {"electrons_per_atom": 2.9, "centre_eV": -3.12, "lower_mark_eV": -7.0, "upper_mark_eV": -0.8}}, "states_at_the_fermi_level_per_eV_per_atom": 0.36, "mean_states_per_eV_per_atom_in_ranges_from_the_fermi_level": {"−1.5 to 0 eV": 0.6, "−0.3 to 0 eV": 0.49, "0 to 0.3 eV": 0.26, "0 to 1.5 eV": 0.2}, "shares_at_the_fermi_level_percent": {"Zr 4d": 49, "Si 3p": 34, "Cu 3d": 9, "the rest": 8}, "states_at_the_fermi_level_per_eV_per_atom_of_its_element": {"Zr 4d": 0.7, "Cu 3d": 0.13, "Si 3p": 0.25}}, "ground_state": {"method": "r²SCAN", "program": "our DFT code", "energy_above_hull_meV_per_atom": 23, "magnetic_order": "none"}, "notes_on_the_results": {"notes": ["Within 1.5 eV of the Fermi level the density of states, per eV and atom and averaged over about 0.1 eV, is highest (0.97) at the lower end of that range. Within 1.5 eV of the Fermi level it is lowest (0.14) at +0.60 eV."]}, "run_times": {"this_property": ["Our DFT code, r²SCAN single point with density of states (8 atoms, 400 k-points, 2,592-point k-mesh for the density of states): 6 s on 16 vCPUs (AMD EPYC)."]}}